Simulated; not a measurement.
{"formula": "La5Y2In4", "space_group": "P2/m", "property": "magnetic moments under pressure", "method": {"name": "r²SCAN, from cells of slightly less and more volume with the shape and atoms relaxed, at 0 K", "program": "dft", "known_error": "In our tests of r²SCAN on three strongly magnetic metals, the net moment's fall with pressure was within 12% of the measured one in two of them, but three times too small in YFe₂, and in 29 crystals whose d ln m/d ln V was 1 or more, another meta-GGA found no magnetic order in half, and typically differed by a factor of two in the rest."}, "caution": "The crystal's structure or ground state is in some doubt; see the notes after the results.", "structure": {"cell": {"a": 9.021, "b": 3.437, "c": 10.989, "beta": 95.47}, "sites": [["La", "1a", 0, 0, 0], ["La", "2m", 0.0382, 0, 0.338], ["La", "2m", 0.3435, 0, 0.8621], ["Y", "2m", 0.4245, 0, 0.3616], ["In", "2n", 0.263, 0.5, 0.5737], ["In", "2n", 0.3005, 0.5, 0.1302]], "relaxed_in": "r²SCAN", "starting_structure": "a calculated one from the Alexandria database"}, "values": {"log_moment_slope_with_log_volume": 2.39, "hydrostatic_bulk_modulus_GPa": 43.5}, "ground_state": {"method": "r²SCAN", "program": "dft", "energy_above_hull_meV_per_atom": 94, "magnetic_order": "antiferromagnetic", "kind_of_order_is_decided_in_this_method": false}, "notes_on_the_results": {"notes": ["With 2% less and more volume (steps of 0.02 in ln V), and the shape and atoms relaxed, in the same magnetic order, the pressure changes by +0.90 and −0.84 GPa, which is a bulk modulus of 43.5 GPa. Each 1% of volume changes a by 0.34%, b by 0.38% and c by 0.29%, and the angles too.", "The integral of the spin density's size, which is 0.24 μB per atom, changes by −5.14% when squeezed and by +4.42% when stretched, so d ln m/d ln V is 2.39.", "The remaining notes are on the crystal's structure and ground state.", "The magnetic order is undecided, since the lowest states are too close to rank with confidence. DFT often gives a metal weak moments that the real one lacks, so this one's may not be real."]}, "run_times": {"this_property": ["r²SCAN relaxation in a fixed cell, 7 runs (22 atoms, 140 k-points, spin-polarised): from 2.6 min (3 steps) to 7.0 min (4 steps) on 16 vCPUs (Intel Xeon), summing to 28 min."]}}